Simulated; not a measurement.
{"formula": "Zr2SbP", "space_group": "P6_3/mmc", "property": "relaxed structure and formation energy", "method": {"name": "r²SCAN", "program": "dft", "known_error": "On compounds other than oxides and halides in our tests, it missed measured formation enthalpies by 0.06 eV per atom and volumes by 1.6% on average. Its competing phases and elements may have used any of our builds. Put on one zero, their energies agreed within 0.13 meV per atom in nine of ten, but about one magnetic run in fifty ended in another state."}, "notes": ["A learned potential took the relaxation's first steps, and DFT finished it. No distortion of lower symmetry was looked for, except any that an order of spins or orbitals brings, so the crystal may be unstable against one.", "The values with spin–orbit coupling rest on a further run, with no atom moved. All the others leave it out.", "The hull is built from a list of measured and predicted phases of these elements, in the same method. Most of those were relaxed by a learned potential and then loosely by DFT, which in a few left the potential's cell as it was.", "In our tests the cohesive energies of 22 transition metals missed by 0.4 eV per atom on average, and a compound carries its elements' errors in proportion.", "The states at the Fermi level are averaged over about 0.1 eV.", "Our list of phases has no other structure of this formula, so none was compared."], "structure": {"cell": {"a": 3.843, "c": 13.328}, "sites": [["Zr", "4f", "1/3", "2/3", 0.6029], ["Sb", "2c", "1/3", "2/3", 0.25], ["P", "2a", 0, 0, 0]], "relaxed_in": "r²SCAN", "before_relaxation": {"source": "a calculated one from the Materials Project", "space_group": "P6_3/mmc", "cell": {"a": 3.845, "c": 13.324}, "sites": [["Zr", "4f", "1/3", "2/3", 0.6028], ["Sb", "2c", "1/3", "2/3", 0.25], ["P", "2a", 0, 0, 0]]}}, "values": {"formation_energy_eV_per_atom": -1.289, "energy_above_hull_meV_per_atom": 0, "cohesive_energy_eV_per_atom": 5.62, "band_gap_eV": 0.0, "states_at_fermi_level_per_eV_per_atom": 0.25, "unenhanced_sommerfeld_coefficient_mJ_per_K2_per_mol_of_atoms": 0.59, "density_g_per_cm3": 6.53, "volume_Å3_per_atom": 21.3, "magnetic_order": "none", "formation_energy_with_spin_orbit_eV_per_atom": -1.29, "band_gap_with_spin_orbit_eV": 0.0, "states_at_fermi_level_with_spin_orbit_per_eV_per_atom": 0.25, "dimensions_of_bonding": 3, "is_polar": false, "nearest_neighbours_Å": {"Zr–P": 2.61, "Zr–Sb": 2.96}, "neighbours": {"Zr": "3 P at 2.61 Å, 3 Sb at 2.96 Å and 3 Zr at 3.53 Å", "Sb": "6 Zr at 2.96 Å [trigonal prism]", "P": "6 Zr at 2.61 Å [PZr₆ octahedron, angles 85 to 95°]"}, "shortest_distances_of_other_pairs_Å": {"Sb–Sb": 3.84}, "lowest_mixture_of_other_formulas": [{"formula": "ZrP", "space_group": "P6_3/mmc", "share_of_atoms": 0.5, "formation_energy_eV_per_atom": -1.557, "structure_is_from": "the Materials Project"}, {"formula": "ZrSb", "space_group": "Cmcm", "share_of_atoms": 0.5, "formation_energy_eV_per_atom": -0.814, "structure_is_from": "the Materials Project"}], "energy_above_that_mixture_meV_per_atom": -103}, "notes_on_the_results": {"notes": ["Through its 3 P, Zr shares edges with 3 Zr, and corners with 9 Zr (Zr–P–Zr 95 to 180°). That count leaves out Sb.", "The formation energy is relative to ω-Zr (lower in r²SCAN than its usual form), rhombohedral Sb and black P (measured enthalpies usually start from red P or else from white P, which lies higher).", "The relaxed crystal is itself among the listed phases, one from the Materials Project, and the Materials Project or the COD lists a sample in its space group.", "No lower state came from starting with parallel spins.", "Its electrons could fill whole bands, but these overlap the next by at least 0.80 eV."]}, "run_times": {"relaxation_and_ground_state": ["r²SCAN single point, 5 runs (8 atoms): from 7 s (243 k-points, light settings) to 13 s (676 k-points) on 4 vCPUs, summing to 49 s.", "r²SCAN relaxation (8 atoms, 300 k-points, 4 steps): 11 s on 4 vCPUs (AMD EPYC).", "r²SCAN single point with band energies (8 atoms, 300 k-points, bands at 123 k-points): 17 s on 4 vCPUs (AMD EPYC).", "r²SCAN single point with density of states (8 atoms, 192 k-points, 1,536-point k-mesh for the density of states): 13 s on 4 vCPUs (Intel Xeon).", "r²SCAN+SOC single point with density of states (8 atoms, 192 k-points, 1,536-point k-mesh for the density of states): 15 s on 16 vCPUs (AMD EPYC).", "Together these used 10 vCPU-minutes."]}}